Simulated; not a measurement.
{"formula": "BaPd2Ag10", "space_group": "Fmmm", "property": "orbital make-up of the electronic states", "method": {"name": "r²SCAN, with Löwdin's projections of the states", "program": "our DFT code", "known_error": "In our tests on 61 crystals, our DFT code and VASP agreed within 0.05 eV on a centre and 1 point on a share nine times in ten, but another choice of orbitals often changes a share by 10 to 60% of itself, and typically moves a centre by 0.1 eV, or by 0.3 for an early metal's d and 0.7 for a metal's p."}, "notes": ["Our DFT code projects the states on free atoms' orbitals, made orthogonal by Löwdin's method, and our own script averages over energy, so counts and shares are approximate.", "A shell's centre is the mean energy of the middle 80% of its filled states, over all its element's atoms, and its marks are the means around their 10% and 90% points. Its count includes its share of the bonds, so a formally empty shell has one too.", "Energies are from the Fermi level, and states are counted down to −12 eV, or −17 for Ba 5p. A shell may have gaps between its marks, so its centre is a mean and needn't be a level. Weight in a distant band can pull a mark far out, and the centre too.", "Densities of states are of both spins, and are converged to about 5%, except beside narrow peaks and in dips. Those at the Fermi level are averaged over about 0.1 eV, so beside a steep edge they take in its tail.", "The empty d shell of Ba is projected on for the shares, and not for the counts.", "The d shell of Ba is wide enough to take in part of the neighbours' states, so its weight at the Fermi level can be too high.", "These states are calculated without spin–orbit coupling, which would split Ba 5p."], "caution": "Some of these results are doubtful; see the notes after them.", "values": {"filled_shells": {"Ba 5p": {"electrons_per_atom": 6.0, "centre_eV": -13.75, "lower_mark_eV": -13.8, "upper_mark_eV": -13.3}, "Pd 4d": {"electrons_per_atom": 9.5, "centre_eV": -2.33, "lower_mark_eV": -4.7, "upper_mark_eV": -1.1}, "Ag 4d": {"electrons_per_atom": 9.9, "centre_eV": -4.71, "lower_mark_eV": -5.9, "upper_mark_eV": -3.4}}, "states_at_the_fermi_level_per_eV_per_atom": 0.33, "mean_states_per_eV_per_atom_in_ranges_from_the_fermi_level": {"−1.5 to 0 eV": 0.4, "−0.3 to 0 eV": 0.31, "0 to 0.3 eV": 0.34, "0 to 1.5 eV": 0.32}, "shares_at_the_fermi_level_percent": {"Pd 4d": 13, "Ba 5d": 13, "Ag 4d": 10, "the rest": 63}, "states_at_the_fermi_level_per_eV_per_atom_of_its_element": {"Ba 5d": 0.56, "Pd 4d": 0.29, "Ag 4d": 0.044}}, "structure": {"cell": {"a": 5.515, "b": 13.536, "c": 13.404}, "sites": [["Ba", "4a", 0, 0, 0], ["Pd", "8d", 0.25, 0, 0.25], ["Ag", "8e", 0.25, 0.25, 0], ["Ag", "16m", 0, 0.1132, 0.3852], ["Ag", "16m", 0, 0.1742, 0.1796]], "relaxed_in": "r²SCAN", "starting_structure": "a calculated one from the Alexandria database"}, "ground_state": {"method": "r²SCAN", "program": "our DFT code", "energy_above_hull_meV_per_atom": 40, "magnetic_order": "none"}, "notes_on_the_results": {"notes": ["Within 1.5 eV of the Fermi level the density of states, per eV and atom and averaged over about 0.1 eV, is highest (0.79) at −1.10 eV. Within 1.5 eV of the Fermi level it is lowest (0.23) at −0.85 eV.", "The rest of the states lies in shells that aren't named, such as most elements' outer s, or in no orbital, as between the atoms. At the Fermi level it is so large that the named shells are a poor description. Most metals' empty p shells aren't projected on, so their neighbours' counts and shares take in part of that weight."]}, "run_times": {"this_property": ["Our DFT code, r²SCAN single point with density of states, 2 runs (13 atoms, 8×8×8 k-mesh, 14×14×14 k-mesh for the density of states): 51 to 54 s each on 16 vCPUs (AMD EPYC).", "Of these, the runs added for the analysis of the shells (methods run: r²SCAN) used 14 vCPU-minutes.", "Of these, the runs added for the analysis of the Fermi level (methods run: r²SCAN) used 14 vCPU-minutes.", "A calculation may also rest on runs that weren't added for it."]}}